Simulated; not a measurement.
{"formula": "Sr4Ge2Bi5", "space_group": "P2/m", "property": "electric field gradients and quadrupole couplings", "method": {"name": "r²SCAN+rVV10", "program": "dft", "known_error": "In our tests on 74 crystals, 83 quadrupole couplings of various elements lay typically 10% from the measured ones, and within 25% four times in five, though small ones can be far off."}, "notes": ["The gradients are for atoms at rest. Vzz is the tensor's principal value of largest size. A coupling is the size of eQVzz/h, for the isotope's tabulated quadrupole moment Q (Stone, IAEA, INDC(NDS)-0833, 2021, and for Bi arXiv:2503.19488). A site's number counts its element's sites in the structure's order. The gradients are calculated with harder PAW data than usual, which can change the gradients at elements other than Bi by about a tenth.", "Spin–orbit coupling is left out, which can move the gradients at and beside Bi. In our tests it moved some heavy elements' by next to nothing, and Bi's in Bi₂Se₃ by over half."], "caution": "Some of these results are doubtful; see the notes after them.", "structure": {"cell": {"a": 7.906, "b": 4.648, "c": 9.674, "beta": 95.8}, "sites": [["Sr", "2m", 0.2626, 0, 0.5801], ["Sr", "2m", 0.2907, 0, 0.134], ["Ge", "2n", 0.4255, 0.5, 0.3792], ["Bi", "1b", 0, 0.5, 0], ["Bi", "2n", 0.0526, 0.5, 0.3342], ["Bi", "2n", 0.3551, 0.5, 0.8474]], "relaxed_in": "r²SCAN+rVV10", "starting_structure": "a calculated one from the Alexandria database"}, "values": {"sites": {"Sr1": {"Vzz_1e21_V_per_m2": -0.93, "asymmetry": 0.61, "isotope": "87Sr", "quadrupole_coupling_size_MHz": 6.82, "highest_NQR_line_MHz": 1.1}, "Sr2": {"Vzz_1e21_V_per_m2": 2.0, "asymmetry": 0.96, "isotope": "87Sr", "quadrupole_coupling_size_MHz": 14.8, "highest_NQR_line_MHz": 2.26}, "Ge": {"Vzz_1e21_V_per_m2": -9.3, "asymmetry": 0.26, "isotope": "73Ge", "quadrupole_coupling_size_MHz": 44.1, "highest_NQR_line_MHz": 7.31}, "Bi1": {"Vzz_1e21_V_per_m2": 81.2, "asymmetry": 0.87, "Vzz_axis": "at 21° to its shortest bond (to Bi)", "isotope": "209Bi", "quadrupole_coupling_size_MHz": 829, "highest_NQR_line_MHz": 129}, "Bi2": {"Vzz_1e21_V_per_m2": -71.8, "asymmetry": 0.31, "Vzz_axis": "along b", "isotope": "209Bi", "quadrupole_coupling_size_MHz": 733, "highest_NQR_line_MHz": 121}, "Bi3": {"Vzz_1e21_V_per_m2": -70.9, "asymmetry": 0.87, "Vzz_axis": "along b", "isotope": "209Bi", "quadrupole_coupling_size_MHz": 724, "highest_NQR_line_MHz": 113}}}, "ground_state": {"method": "r²SCAN+rVV10", "program": "dft", "energy_above_hull_meV_per_atom": 69, "magnetic_order": "none"}, "notes_on_the_results": {"notes": ["By Löwdin's projections, Bi1's p orbital along the axis of Vzz holds 0.89 electrons, and the two across it 1.27 each on average; Bi2's p orbital along the axis of Vzz holds 1.35 electrons, and the two across it 0.99 each on average; Bi3's p orbital along the axis of Vzz holds 1.35 electrons, and the two across it 1.01 each on average. These counts move charge from anions to cations, so they compare only between sites with like neighbours, and to about 0.03 electron. In our tests such counts followed large changes of a gradient, but not always those of about 10%.", "At Sr1, Sr2 and Ge, a coarser mesh of k-points may change the gradient by up to a quarter, or by 0.04 × 10²¹ V/m² where it is small.", "Where the asymmetry is near 1, Vzz's sign and axis say little."]}, "run_times": {"this_property": ["r²SCAN+rVV10 single point with electric field gradients, 2 runs (11 atoms, 800 eV cutoff): 41 s (252 k-points) and 81 s (540 k-points) on 16 vCPUs (AMD EPYC).", "r²SCAN+rVV10 single point (11 atoms, 252 k-points): 26 s on 16 vCPUs (AMD EPYC).", "Together these used 39 vCPU-minutes."]}}